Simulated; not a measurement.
{"formula": "SrRuB", "space_group": "P4/nmm", "property": "electron–phonon coupling and superconductivity", "method": {"name": "Harmonic phonons and their coupling to the electrons by linear response in r²SCAN, without spin–orbit coupling, and then the isotropic Eliashberg equations, with an assumed μ* of 0.13, the conventional value (arXiv:cond-mat/9604124), which we take at the phonons' root mean square energy", "program": "dft", "known_error": "In our tests on 39 superconductors it gave 0.3 to 5.5 times the measured transition temperature, and typically 1.3 times, on 20 its λ was typically 1.5 times the value inferred from experiment, and a few metals that hardly superconduct, or don't, got transitions of up to 12 K."}, "notes": ["The mesh of phonons stands for a supercell 11 Å wide. The electrons' smearing of 0.4 eV, with which the phonons were calculated, can hide a weak charge-density wave. For the sums over the Fermi surface, the phonons and their coupling were interpolated onto a much denser mesh.", "A transition temperature of zero means that none was found down to 0.1 K."], "caution": "Some of these results are doubtful; see the notes after them.", "structure": {"origin_choice": 2, "cell": {"a": 4.028, "c": 8.702}, "sites": [["Sr", "2c", 0.25, 0.25, 0.2819], ["Ru", "2a", 0.75, 0.25, 0], ["B", "2c", 0.25, 0.25, 0.9313]], "relaxed_in": "r²SCAN+rVV10", "starting_structure": "a calculated one, made by putting other elements into a structure from the Materials Project or the Crystallography Open Database and relaxing it with the learned potential PET-OMat"}, "values": {"electron_phonon_coupling_lambda": 0.34, "lambda_by_the_element_that_moves": {"Sr": 0.1, "Ru": 0.16, "B": 0.08}, "three_lowest_branches_share_of_lambda_percent": 12, "most_strongly_coupled_share_of_the_zone_that_gives_half_of_lambda_percent": 33, "superconducting_temperature_K": 0.0, "superconducting_temperature_at_other_mu_star_K": {"0.10": 0.24, "0.16": 0}, "superconducting_temperature_anisotropic_K": 0.81, "sommerfeld_coefficient_with_phonon_enhancement_mJ_per_K2_per_mol_of_formula_units": 5.3, "states_of_both_spins_at_fermi_level_per_eV_per_atom": 0.56, "plasma_energy_eV": 3.5, "root_mean_square_fermi_speed_1e6_m_per_s": 0.45, "coupling_weighted_logarithmic_mean_phonon_energy_meV": 18, "coupling_weighted_root_mean_square_phonon_energy_meV": 29, "lambda_times_mean_square_phonon_energy_meV2": 290, "phonon_energy_below_which_half_of_lambda_lies_meV": 15, "highest_phonon_energy_meV": 86}, "ground_state": {"method": "r²SCAN+rVV10", "program": "dft", "energy_above_hull_meV_per_atom": 4, "magnetic_order": "none"}, "notes_on_the_results": {"notes": ["The values aren't for the structure given, but for the one to which it relaxes again in r²SCAN without dispersion forces, where its volume is 1.5% larger.", "The anisotropic transition temperature is from equations that let the gap vary over the Fermi surface, and follow the density of states away from the Fermi level. Its large difference from the isotropic one may rest on the coupling between a few states, which the mesh may not resolve.", "With an eighth of the points on the mesh for the Fermi surface, λ comes out 2% higher. The full mesh's density of states is within 3% of the converged one. The phonons' own mesh wasn't refined. At q = (0, 0, 0.5), q = (0.5, 0, 0.5) and q = (0.5, 0.5, 0.5) in the reciprocal axes of the cell that is given, where a distortion would double the primitive cell, the phonons are merely interpolated, so an instability there could be missed.", "A run warned that the anisotropic equations gave gaps of both signs. An assumed μ* can then stand for too little repulsion, so their transition temperature may be too high."]}, "run_times": {"this_property": ["r²SCAN single point (6 atoms, 64 k-points): 7 s on 4 vCPUs (Intel Xeon).", "r²SCAN relaxation (6 atoms, 294 k-points, 5 steps): 21 s on 4 vCPUs (Intel Xeon).", "r²SCAN relaxation (6 atoms, 576 k-points, 4 steps): 11 s on 16 vCPUs (Intel Xeon).", "r²SCAN DFPT electron–phonon coupling with its ground state, Boltzmann resistivity and Eliashberg equations (6 atoms, 216 k-points, 8-point q-mesh, 4,096-point fine k- and q-mesh): 46 min on 16 vCPUs (Intel Xeon).", "Together these used 12 vCPU-hours."]}}